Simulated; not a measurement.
{"formula": "Ca2Pd3Sb", "space_group": "R-3m", "property": "orbital make-up of the electronic states", "method": {"name": "r²SCAN, with Löwdin's projections of the states", "program": "our DFT code", "known_error": "In our tests on 61 crystals, our DFT code and VASP agreed within 0.05 eV on a centre and 1 point on a share nine times in ten, but another choice of orbitals often changes a share by 10 to 60% of itself, and typically moves a centre by 0.1 eV, or by 0.3 for an early metal's d and 0.7 for a metal's p."}, "notes": ["Our DFT code projects the states on free atoms' orbitals, made orthogonal by Löwdin's method, and our own script averages over energy, so counts and shares are approximate.", "A shell's centre is the mean energy of the middle 80% of its filled states, over all its element's atoms, and its marks are the means around their 10% and 90% points. Its count includes its share of the bonds, so a formally empty shell has one too.", "Energies are from the Fermi level, and states are counted down to −12 eV, or −17 for Sb 5s and Sb 5p. A shell may have gaps between its marks, so its centre is a mean and needn't be a level. Weight in a distant band can pull a mark far out, and the centre too.", "Densities of states are of both spins, and are converged to about 5%, except beside narrow peaks and in dips. Those at the Fermi level are averaged over about 0.1 eV, so beside a steep edge they take in its tail.", "The rest of the states lies in shells that aren't named, such as most elements' outer s, or in no orbital, as between the atoms. Most metals' empty p shells aren't projected on, so their neighbours' counts and shares take in part of that weight.", "The empty d shell of Ca is projected on for the shares, and not for the counts.", "The d shell of Ca is wide enough to take in part of the neighbours' states, so its weight at the Fermi level can be too high.", "These states are calculated without spin–orbit coupling, which would split Sb 5p."], "structure": {"cell": {"a": 5.669, "c": 13.074}, "sites": [["Ca", "6c", 0, 0, 0.3746], ["Pd", "9d", 0.5, 0, 0.5], ["Sb", "3a", 0, 0, 0]], "relaxed_in": "r²SCAN", "starting_structure": "a calculated one from the Alexandria database"}, "values": {"filled_shells": {"Pd 4d": {"electrons_per_atom": 9.5, "centre_eV": -3.2, "lower_mark_eV": -4.6, "upper_mark_eV": -1.9}, "Sb 5s": {"electrons_per_atom": 1.6, "centre_eV": -10.31, "lower_mark_eV": -11.1, "upper_mark_eV": -3.8}, "Sb 5p": {"electrons_per_atom": 3.9, "centre_eV": -3.99, "lower_mark_eV": -5.8, "upper_mark_eV": -1.1}}, "states_at_the_fermi_level_per_eV_per_atom": 0.41, "mean_states_per_eV_per_atom_in_ranges_from_the_fermi_level": {"−1.5 to 0 eV": 0.39, "−0.3 to 0 eV": 0.39, "0 to 0.3 eV": 0.51, "0 to 1.5 eV": 0.49}, "shares_at_the_fermi_level_percent": {"Ca 3d": 29, "Pd 4d": 21, "Sb 5p": 11, "Sb 5s": 3, "the rest": 36}, "states_at_the_fermi_level_per_eV_per_atom_of_its_element": {"Ca 3d": 0.36, "Pd 4d": 0.17, "Sb 5s": 0.07, "Sb 5p": 0.28}}, "ground_state": {"method": "r²SCAN", "program": "our DFT code", "energy_above_hull_meV_per_atom": 39, "magnetic_order": "none"}, "notes_on_the_results": {"notes": ["Within 1.5 eV of the Fermi level the density of states, per eV and atom and averaged over about 0.1 eV, is highest (0.58) at +0.40 eV. Within 1.5 eV of the Fermi level it is lowest (0.29) at −0.65 eV."]}, "run_times": {"this_property": ["Our DFT code, r²SCAN single point with density of states, 2 runs (6 atoms, 8×8×8 k-mesh, 14×14×14 k-mesh for the density of states): 8 to 26 s each on 16 vCPUs.", "Of these, the runs added for the analysis of the shells (methods run: r²SCAN) used 2.1 vCPU-minutes.", "Of these, the runs added for the analysis of the Fermi level (methods run: r²SCAN) used 6.9 vCPU-minutes.", "A calculation may also rest on runs that weren't added for it."]}}